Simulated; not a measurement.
{"fragment": "SiHCl3", "formula": "SiHCl3", "covered_by": "N(CH3)2*, 5 in the cell, or 4.0 a nm²", "face": "tetragonal WSi₂(112)", "about": "Part of a network of reactions for the thermal atomic layer deposition of WSi2 on itself. The slab was cut from the crystal at rev-vdW-DF2's lattice (a = 3.226, c = 7.858 Å), and is 8.4 Å thick, with its lowest 57% of atoms held and Si outermost. In rev-vdW-DF2 it had the lowest surface energy of 19 endings of 9 low-index faces that aren't polar, each in its smallest cell, at chemical potentials midway between those of the film's equilibria with its two neighbouring solids. In rev-vdW-DF2's tests of this slab with Cl, CO and an adatom, a finer k-mesh than the energies' moved an energy of adsorption by up to 0.005 eV (0.3%), a wider cell (where the site was the same) by 0.04 eV (2.4%), and more held layers by 0.09 eV (5.5%), where the percentages are of those energies' mean size. Its outer atoms shift off their symmetric places, in patterns that lie within 0.02 eV a cell of one another. The film is taken to be this form of the crystal, though it may grow in another, or be amorphous.", "method": "Plane-wave PAW DFT in our DFT code. rev-vdW-DF2 made the structures and vibrations, from starts that learned potentials proposed, and r²SCAN+rVV10, optB88-vdW and RPBE are single points on those structures. optB88-vdW is close kin to rev-vdW-DF2, so their agreement shows little. RPBE has no dispersion, so it binds large fragments too weakly, to the slab and to each other. A star marks what is adsorbed. Energies are electronic, with no zero-point energy unless they say so. PET-MAD ran with D3 dispersion. The slab is W24Si60, with its lowest 48 atoms held, in a cell of 1.24 nm² by 30 Å, with a dipole correction. Its k-mesh is 2×2 shifted for structures and 3×3 for energies, which are extrapolated from a Gaussian smearing of 0.2 eV. Each energy had a search for lower electronic states. rev-vdW-DF2's also tested for a magnet, and the other methods have spin only where it found one. In a bond or a structure the slab's atoms are marked (s) and the layer's (l), and z is from the slab's highest atom under the layer alone. Atoms count as bonded within 1.22 times the sum of their covalent radii plus 0.1 Å, and hollows of different stacking aren't told apart. Wavenumbers are with the slab held still, so by the reduced mass the stretch of a bond to one of its atoms is too low, by up to about half where that atom is much the lighter. The layer is held still too, so the stretch of a heavy atom's bond to one of its light atoms can be several times too low. The layer's copies are spectators, and whatever the equation names is added to them. Every structure has that same count, which stay whole on the slab but are arranged anew, and its energy is taken against the layer alone, as its own search arranged it, which needn't be the lowest way. What is added can squeeze the spectators into the rest of a small cell, which can cost more than on a wide face at this coverage. Only a metal atom that is added, bare or in a complex, may bond to spectators, and not if one of its ligands is their like. Any other bond to one counts as another species, and so as another step. Whether such a layer would form, or last at a process's temperature, isn't tested here.", "the_layer_alone_in_rev-vdW-DF2": {"copies_by_their_bonds": {"N to 1 Si": 5}}, "known_errors": ["Against 9 binding energies of H, O and small molecules on Ru, Rh and Ir, derived from measurements, the mean absolute error was 0.33 eV (29% of the mean size) in rev-vdW-DF2, 0.49 (43%) in r²SCAN+rVV10, 0.33 (29%) in optB88-vdW and 0.29 (25%) in RPBE. In rev-vdW-DF2, all of them were too strong. RPBE's error is mostly that of NH₃ and two alkanes, which it binds too weakly or not at all. In rev-vdW-DF2, 7 differences between them of over 0.2 eV (0.61 on average) were 25% off, and 100% had the right sign. So rev-vdW-DF2 missed our pass mark (0.2 eV and 25%, with differences under 50% off and 85% right in sign). Trends between faces are barely tested. No measured case had a halogen, a precursor or a large ligand, or was on Mo or a compound.", "That check is of clean faces. Among spectators only two values were checked, water's binding among O on Ru and CO's barrier to burning among O on Rh (with 0.44 of a layer, against the measured 0.5), and the mean absolute error was 0.18 eV (20% of the mean size) in rev-vdW-DF2, 0.33 (37%) in r²SCAN+rVV10, 0.18 (21%) in optB88-vdW and 0.27 (30%) in RPBE. These are too few for a pass.", "A lower arrangement may exist. A fragment that is no step's reactant has seldom had such a start.", "Of 161 random states and tops on covered faces, a search twice as long from another seed found one lower by over 0.1 eV for 29 (18%), by 1.12 eV at most, and only a higher one for 25. It found one for 1 of the 2 that had none.", "In 14 random cases with no spin in the narrower cells, VASP's r²SCAN+rVV10 gave the saddles' heights over their two ends within 0.008 eV of this program's on average (1.0% of their mean size), and 0.04 eV at worst."], "search": "The learned potential PET-MAD relaxed 56 starts, and then 32 changes to the lowest. The starts brought the free molecule down onto the layer or into a hole in it, or took its poses from the clean face, so a lower form may lie behind a barrier. Some were set aside, as one of the slab's atoms left its site (1 start). Another learned potential relaxed the lowest again. DFT relaxed 5 of the proposed structures.", "reaction": "SiHCl3(g) → SiHCl3*", "its_energy_eV": {"covered": {"rev-vdW-DF2": -0.36, "r²SCAN+rVV10": -0.39, "optB88-vdW": -0.51, "RPBE": 0.2, "range": "0.71 eV, 195% of their mean size (0.15 eV without RPBE)", "signs": "differ, but only by RPBE's"}, "clean": {"rev-vdW-DF2": -0.4, "r²SCAN+rVV10": -0.41, "optB88-vdW": -0.5, "RPBE": 0.22}}, "rise_from_the_clean_face_eV": {"rev-vdW-DF2": 0.03, "r²SCAN+rVV10": 0.02, "optB88-vdW": -0.01, "RPBE": -0.02, "range": "0.05 eV, of values near zero (0.04 eV without RPBE)", "signs": "too near zero to tell"}, "in_rev-vdW-DF2": {"bonded": "it lies clear of the slab", "bonded_on_the_clean_face": "no bond to the slab", "bonds_to_the_slab_Å": "none, and the nearest contact is 3.51 Å", "own_bonds_Å": {"Cl1–Si2": 2.05, "Si2–H3": 1.48, "Si2–Cl4": 2.05, "Si2–Cl5": 2.05}, "bader_charge_e": -0.01, "bader_charges_e": {"Cl1": -0.73, "Si2": 2.8, "H3": -0.61, "Cl4": -0.73, "Cl5": -0.73}, "work_function_eV": {"the_layer_alone": 3.69, "with_it": 3.92}, "wavenumbers_cm-1": "11 23 30 35 44 49 164 169 237 465 562 567 767 775 2204", "to_the_nearest_spectators_Å": ["Cl5–H(l) 2.99", "Cl4–H(l) 3.12", "Cl1–H(l) 3.21"], "structure_Å": "Cl1 0.00 0.00 5.68; Si2 -0.90 1.60 4.78; H3 -0.71 1.51 3.31; Cl4 -0.08 3.33 5.49; Cl5 -2.90 1.60 5.23; H(l) -3.22 -0.67 3.30; H(l) 2.30 3.39 3.47; H(l) 0.74 -1.09 2.76"}, "run_times": ["a search for a fragment's layers with the learned potential PET-MAD (165 atoms): 5,395 s on 16 vCPUs (AMD EPYC).", "anneals by molecular dynamics, and relaxations with a learned potential, and not DFT (129 atoms): 86 s on one shared H100.", "relaxations with a learned potential, and not DFT, 2 runs (129 to 134 atoms): 1 to 2 s each on one shared H100.", "rev-vdW-DF2 relaxation of a slab in our DFT code, 9 runs (129 to 134 atoms): 134 to 960 s each on 16 vCPUs (AMD EPYC, Intel Xeon).", "rev-vdW-DF2 single point on a slab in our DFT code, with a search for lower electronic states, 4 runs (129 to 134 atoms): 27 to 313 s each on 16 vCPUs (AMD EPYC).", "a search for a fragment's poses with the learned potential PET-MAD (89 atoms): 519 s on 16 vCPUs (AMD EPYC).", "a search for a fragment's poses among spectators with the learned potential PET-MAD (134 atoms): 850 s on 16 vCPUs (AMD EPYC).", "r²SCAN+rVV10 single point on a slab in our DFT code, with a search for lower electronic states, 2 runs (129 to 134 atoms): 130 to 148 s each on 16 vCPUs (AMD EPYC).", "optB88-vdW single point on a slab in our DFT code, with a search for lower electronic states, 2 runs (129 to 134 atoms): 48 to 58 s each on 16 vCPUs (AMD EPYC).", "RPBE single point on a slab in our DFT code, with a search for lower electronic states, 2 runs (129 to 134 atoms): 40 to 61 s each on 16 vCPUs (AMD EPYC, Intel Xeon).", "rev-vdW-DF2 force constants of an adsorbate by finite differences in our DFT code (134 atoms): 638 s on 16 vCPUs (AMD EPYC)."]}